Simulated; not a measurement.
{"formula": "InAs", "space_group": "F-43m", "property": "point defect", "of": {"defect": "Sb on As's site"}, "method": {"name": "DD-RSH-CAM supercell at one k-point, with the atoms relaxed from where r²SCAN+rVV10 left them after a search in PBEsol, and corrected for its size, with r²SCAN+rVV10's changes of energy in a larger supercell of 128 atoms", "program": "VASP 6.6.1, with our DFT code for the band gap and the permittivities, and pydefect 0.10.1 for the correction", "known_error": "This sort of defect wasn't checked systematically, but donors' levels deeper than 0.1 eV were 0.4 eV from measured ones on average, and anion vacancies' 0.2 eV; those tests had no larger supercell and no relaxation in the hybrid. This method failed a later check on impurities in Ge, which was that check's only host with a gap under 1 eV. It missed 3 of 7 measured levels, and we allowed at most a fifth. With each missed one put at a band edge, it was off by 30% of the gap on average, and a guess of mid-gap by 38%. That leaves out 23 more, which it hadn't settled or hadn't been run for."}, "notes": ["Those differ slightly, which adds to the error of any difference between the runs, and can by itself fail a check.", "Charges from +2 to −2 were calculated, in a supercell of 54 atoms whose images lie 12.9 Å apart. There, at one mean-value k-point, away from Γ, VASP relaxed 14 defect structures with PBEsol, and then, with r²SCAN+rVV10, the best at each charge that the defect held. A relaxation stops, often at its first step in the second functional, once it is predicted to gain under 4 meV more in the first or 8 meV in the second, and that gain is counted. One that runs out of steps may have up to 50 meV left. The size correction (after Kumagai and Oba) uses a static permittivity of 14.9, from our DFT code's perturbation theory with r²SCAN. That functional gives this crystal a direct gap of only 0.15 eV, so the permittivity is a rough one, from a coarse k-mesh that avoids the points of high symmetry.", "An electron that might trap itself beside it wasn't sought. Only the nearest neighbours are listed, so longer bonds may be left out."], "caution": "The crystal's structure or ground state is in some doubt; see the notes after the results.", "values": {"host_band_gap_eV": 0.47, "stable_charges": [0], "transition_levels": []}, "structure": {"cell": {"a": 6.082}, "sites": [["In", "4a", 0, 0, 0], ["As", "4c", 0.25, 0.25, 0.25]], "relaxed_in": "r²SCAN+rVV10", "starting_structure": "a measured one from the Crystallography Open Database"}, "ground_state": {"method": "r²SCAN+rVV10", "program": "our DFT code", "energy_above_hull_meV_per_atom": 0, "magnetic_order": "none"}, "notes_on_the_results": {"notes": ["VASP then relaxed the perfect cell and one of the defect's structures in DD-RSH-CAM, on the same lattice but without dispersion forces. The perfect cell's atoms hardly moved. The valence-band top is the perfect cell's highest level, moved by r²SCAN's step from its k-point to the true top, and the gap of 0.5 eV is DD-RSH-CAM's by our DFT code. DD-RSH-CAM's share of exact exchange falls from 100% at short range to 7% at long range, which is the inverse of the crystal's electronic permittivity, and is half way between at 0.4 Å.", "With r²SCAN+rVV10, VASP also relaxed the states that are stable or nearly so in a larger supercell, of 128 atoms whose images lie 17.2 Å apart, and corrected them likewise. That changed their energies by −0.03 eV at 0. DD-RSH-CAM wasn't run in that cell, and its energies at those charges are given the same changes.", "The defect is neutral at every Fermi level, with no level found in the gap. No positive state was found to be stable in the gap. No negative state was found to be stable in the gap.", "Counting from the valence-band top, the study from r²SCAN+rVV10's energies, in HSE06's gap of 0.4 eV, has no level in the gap.", "At a charge of 0, it has 4 In at 2.75 Å, where As had 4 In at 2.63 Å.", "The defect's own relaxation in DD-RSH-CAM gained 0.00 eV at 0.", "The functionals r²SCAN+rVV10, HSE06 and DD-RSH-CAM agree that this defect stays neutral, with no donor or acceptor level. These results aren't independent: each hybrid starts from r²SCAN+rVV10's structures and spins and tries no other charge, and r²SCAN+rVV10 takes HSE06's band edges.", "The remaining notes are on the crystal's structure and ground state.", "In r²SCAN+rVV10, a gap as narrow as this crystal's is often half the real one, or less."]}, "run_times": {"this_property": ["Our DFT code, r²SCAN DFPT permittivity and Born charges with their ground state (2 atoms, 9×9×9 k-mesh, 14×14×14 k-mesh for the density and further k-points of its own for the field's response): 18 s on 4 vCPUs (Intel Xeon).", "Our DFT code, RPA@r²SCAN dielectric matrix at one q-point with its ground state (2 atoms, 2×2×2 k-mesh, 505 empty bands, 150 eV screening cutoff): 3 s on 4 vCPUs (Intel Xeon).", "Our DFT code, DD-RSH-CAM single point (2 atoms, 7×7×7 k-mesh): 9 s on 16 vCPUs (Intel Xeon).", "Our DFT code, DD-RSH-CAM's screened stand-in single point with band energies, 2 runs (2 atoms, 7×7×7 k-mesh): 13 s (bands at 1 k-point) and 17 s (bands at 2 k-points) on 16 vCPUs (Intel Xeon).", "Our DFT code, r²SCAN single point, 2 runs (2 atoms): 2 s (6×6×6 k-mesh) and 6 s (9×9×9 k-mesh) on 4 vCPUs (AMD EPYC 9R45).", "Our DFT code, r²SCAN single point with band energies, 4 runs (2 atoms, 7×7×7 k-mesh): from 3 s (bands at 2 k-points) to 5 s (bands at 4 k-points) on 4 vCPUs, summing to 16 s.", "Our DFT code, HSE06 single point with band energies, 2 runs (2 atoms, 7×7×7 k-mesh): 5 s (bands at 1 k-point) and 17 s (bands at 2 k-points) on 16 vCPUs (AMD EPYC).", "Our DFT code, r²SCAN DFPT permittivity and Born charges with their ground state (2 atoms, 5×5×5 k-mesh): 16 s on 4 vCPUs (Intel Xeon Platinum 8488C).", "Our DFT code, r²SCAN DFPT Γ-point phonons with their ground state (2 atoms, 5×5×5 k-mesh): 31 s on 4 vCPUs (Intel Xeon Platinum 8259CL).", "pydefect, finite-size charge corrections, 11 runs: 2 s each on 4 vCPUs (Intel Xeon), summing to 22 s.", "Its runs, timed or not, include those on the perfect crystal, and the semilocal search for the defect's structures."]}}